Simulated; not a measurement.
{"formula": "K2Cu(CO3)2", "space_group": "Fdd2", "property": "lattice thermal conductivity", "of": {"temperature_K": 600}, "method": {"name": "the phonons' Boltzmann equation with three-phonon, four-phonon and isotope scattering but none by spins, and wave-like tunnelling between branches, on forces from r²SCAN", "program": "The DFT code, phono3py 4.13 and FourPhonon 1.3, with our own scripts for the force constants", "known_error": "In our tests near 300 K, some in PBEsol, crystals that were too anharmonic for this method or had imaginary modes came out at 0.3 to 4 times the measured value."}, "notes": ["The forces are those of the ferromagnetic state that was calculated, at 0 K. Heat that the spins carry is left out, and so is their scattering of phonons. That scattering would lower the lattice's part, above all where the spins are disordered. In our test at 300 K, MnF₂, MnO and MnTe, and NiO and Fe₂O₃ with a U, came out at 0.7 to 1.4 times their measured conductivities, but Cr₂O₃ at 3.4 times.", "An element's sites are numbered in the order in which the structure lists them.", "Wavevectors q are in the reciprocal axes of the conventional cell.", "The remaining notes are on the crystal's structure and ground state.", "r²SCAN can choose the wrong magnetic order, or give one to a crystal that really has none."], "caution": "Some of these results are doubtful; see the notes after them.", "structure": {"cell": {"a": 11.368, "b": 17.724, "c": 6.112}, "sites": [["K", "16b", 0.0801, 0.2003, 0], ["Cu", "8a", 0, 0, 0.3068], ["C", "16b", 0.0816, 0.1268, 0.5096], ["O", "16b", 0.0617, 0.0892, 0.6798], ["O", "16b", 0.0815, 0.0957, 0.3165], ["O", "16b", 0.1, 0.1997, 0.5151]], "relaxed_in": "r²SCAN", "starting_structure": "a measured one from the Crystallography Open Database"}, "values": {"conductivity_W_per_m_K": null}, "ground_state": {"method": "r²SCAN", "program": "dft", "energy_above_hull_meV_per_atom": 0, "magnetic_order": "ferromagnetic"}, "notes_on_the_results": {"notes": ["The conductivity isn't settled, since the calculation gives its phonons a mean width of 29.8% of their frequencies, counting none as over 100%, which is too wide for the method, whose limit is 8%. That width may be the method's error, since the crystal has stiff bonds, with phonons up to 1596 cm⁻¹, and where such bonds swing, as in a molecular ion, this method can overstate four-phonon scattering. Without four-phonon scattering, whose calculated rates are unsure once they are so high, the mean width would be 8.0%. The fitted force constants give no imaginary phonon.", "The solution itself came to 0.80 W/(m K), as a mean over directions. That and the figures below may be far off, and count as no values. In our tests, crystals that were too anharmonic mostly came out at 0.4 to 0.9 times their measured conductivities, but CuI at 4 times. The force constants were fitted to the forces in 70 randomly displaced supercells, with Born charges found by perturbation theory with PBEsol+U, on the crystal as relaxed in that, with a U of 7 eV on Cu.", "By direction, the solution came to 0.44 W/(m K) along a, 1.12 along b and 0.84 along c.", "The heat capacity is 2.51 MJ/(m³ K). In displacements as large as classical thermal motion's, the cubic forces are 19% of the harmonic ones. The strongest bonds set that figure, which says little of a loosely held atom. Over all the modes, most of which carry little heat, the phonons' widths are on average 29.8% of their frequencies, and would be 8.0% without four-phonon scattering. Four-phonon collisions make 55% of the scattering of those that carry the heat.", "Half of the heat is carried by phonons below 40 cm⁻¹, and nine tenths below 371, in a spectrum that reaches 1596 and whose widest gap runs from 438 to 663. Half is carried by free paths of over 2.1 nm, in modes that hold 0.40% of the heat capacity. Half is carried by phonons that are faster than 2.1 km/s, and half by those that live longer than 0.94 ps. These medians follow whichever modes still carry the heat, so more scattering can raise them. Those figures are of the mean over directions. In the worst one, half of the heat is carried by modes that hold 0.16% of the heat capacity, and the carriers' velocities have a median component that way of 2.1 km/s, and their lifetimes a median of 1.0 ps. In the best, those are 0.16%, 1.8 km/s and 0.72 ps.", "By frequency, in steps of 100 cm⁻¹ from zero, the shares of the heat are 78, 8, 3, 2, 1, 0, 0, 1 and 2%, with 4% above 900. By branch, counted from the lowest at each wavevector, the first 6 carry 24, 31, 17, 2, 2 and 0%, and the other 60 together 25%.", "These are the 8 modes with the largest shares of the heat on this mesh of 252 wavevectors, each with its number of equivalent wavevectors, its frequency, speed and lifetime, and their joint share: branch 2 at q = (0, 1/3, 1/7), ×4, 23 cm⁻¹, 2.6 km/s, 3.5 ps, 5.6%; branch 3 at q = (1/3, 0, 0), ×2, 45 cm⁻¹, 4.3 km/s, 1.5 ps, 5.5%; branch 3 at q = (0, 1/3, 0), ×2, 42 cm⁻¹, 6.2 km/s, 1.1 ps, 4.2%; branch 1 at q = (0, 1/3, 0), ×2, 11 cm⁻¹, 1.8 km/s, 12 ps, 4.1%; branch 2 at q = (0, 0, 1/7), ×2, 15 cm⁻¹, 2.0 km/s, 6.7 ps, 4.0%; branch 1 at q = (0, 0, 1/7), ×2, 13 cm⁻¹, 1.6 km/s, 9.3 ps, 3.5%; branch 2 at q = (1/3, 0, 0), ×2, 29 cm⁻¹, 3.0 km/s, 2.1 ps, 3.5%; branch 2 at q = (0, 1/3, 0), ×2, 19 cm⁻¹, 3.0 km/s, 3.5 ps, 3.3%. The modes nearest Γ also stand for the longer waves that the mesh misses, so their shares, and those of the lowest frequencies, depend on the mesh. The four-phonon rates are sampled at random, so the lifetime and share of a mode that is scattered mostly that way can be far off.", "It would be 31% higher without four-phonon scattering, the same with one isotope of each element, and 1% higher by relaxation times. Tunnelling between modes gives 85% of it, or 0.68 W/(m K), which is left out of the shares of the heat above. Our own correction for the longest sound waves, which phono3py's mesh samples poorly, gives 3% of the conductivity. In grains of 100 nm, whose walls scatter every phonon, it is 0.79 W/(m K), or 99% as much. That includes 0.68 W/(m K) of tunnelling, which was calculated again with the walls' scattering added to the modes' widths. Of the heat in those grains, tunnelling aside, half is carried below 42 cm⁻¹ and nine tenths below 380, and the lowest three branches carry 70%. With tunnelling, the conductivity within such a grain is 0.44 W/(m K) along a, 1.11 along b and 0.84 along c. Tunnelling isn't calculated again for the mean values without four-phonon scattering and with one isotope of each element, but is held at 0.68 W/(m K).", "By the fitted force constants, the lowest optical mode at Γ is 56 cm⁻¹, moving the atoms mostly along c, with 64% of its kinetic energy on O (29% on O3 and 18% on O1), 20% on K and 15% on C; and the lowest mode of the waves that double the cell, at the zone-boundary point q = (0, 1, 0), is 34 cm⁻¹, moving the atoms mostly along c, with 44% of its kinetic energy on O (15% on O3 and 14% on O2), 31% on K, 14% on Cu and 11% on C. Under 40 cm⁻¹ the fit can be off by tens of cm⁻¹, and can hide a weak instability. A mode can be low because its atoms are heavy, so these shares needn't show which atom is held most loosely.", "At 600 K its phonons are strongly damped. Heat then also shifts their frequencies, which is left out, and can change the value by a third or more. The widths and the four-phonon share may be too high, and the conductivity too low, since the crystal has stiff bonds, with phonons up to 1596 cm⁻¹, and where such bonds swing, as in a molecular ion, this method can overstate four-phonon scattering.", "A separate calculation of its harmonic spectrum, by frozen waves, found no imaginary mode at its own wavevectors.", "The remaining notes are on the crystal's structure and ground state.", "Without a U, the gap in r²SCAN of a compound with moments on an open d shell can be several times too narrow."]}, "run_times": {"this_property": ["Drawing of randomly displaced supercells: 2 s on 4 vCPUs (AMD EPYC).", "r²SCAN single point, 74 runs (spin-polarised): from 9 s (66 atoms, 6 k-points) to 70 s (110 atoms, 12 k-points) on 16 vCPUs (AMD EPYC), summing to 39 min.", "PBEsol+U single point, 4 runs (22 atoms, spin-polarised): from 11 s (3×3×3 k-mesh, light settings) to 17 s (32 k-points) on 4 vCPUs (AMD EPYC), summing to 60 s.", "PBEsol+U single point (22 atoms, 144 k-points, spin-polarised): 18 s on 16 vCPUs (AMD EPYC).", "PBEsol+U search for the lowest filling of the orbitals, 2 runs (22 atoms, 12 k-points, spin-polarised, light settings): 16 to 59 s each on 4 vCPUs (AMD EPYC).", "PBEsol+U relaxation (22 atoms, 32 k-points, spin-polarised, 6 steps): 18 s on 16 vCPUs (AMD EPYC).", "PBEsol+U single point with band energies, 4 runs (22 atoms, 144 k-points, spin-polarised): from 19 s (bands at 9 k-points) to 35 s (bands at 46 k-points) on 16 vCPUs (AMD EPYC), summing to 94 s.", "PBEsol+U DFPT permittivity and Born charges with their ground state (22 atoms, 75 k-points, further k-points of its own for the field's response, spin-polarised): 52 s on 16 vCPUs (AMD EPYC).", "phono3py and FourPhonon, phonon Boltzmann transport with three-phonon scattering and randomly sampled four-phonon processes, after a fit of force constants to given forces (22 atoms, 252 three-phonon q-points): 9.4 min on 16 vCPUs (AMD EPYC).", "Together these used 14 vCPU-hours."]}}